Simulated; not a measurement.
{"formula": "TiW2Ru5B2", "space_group": "P4/mbm", "property": "electric field gradients and quadrupole couplings", "method": {"name": "r²SCAN", "program": "dft", "known_error": "In our tests on 74 crystals, 83 quadrupole couplings of various elements lay typically 10% from the measured ones, and within 25% four times in five, though small ones can be far off."}, "notes": ["The gradients are for atoms at rest. Vzz is the tensor's principal value of largest size. A coupling is the size of eQVzz/h, for the isotope's tabulated quadrupole moment Q (Stone, IAEA, INDC(NDS)-0833, 2021). A site's number counts its element's sites in the structure's order.", "Spin–orbit coupling is left out, which can move the gradients at and beside W. In our tests it moved some heavy elements' by next to nothing, and Bi's in Bi₂Se₃ by over half.", "We haven't compared a gradient at W with measurement, so the known error doesn't cover it."], "caution": "Some of these results are doubtful; see the notes after them.", "structure": {"cell": {"a": 9.294, "c": 2.91}, "sites": [["Ti", "2a", 0, 0, 0], ["W", "4g", 0.178, 0.678, 0], ["Ru", "2c", 0, 0.5, 0.5], ["Ru", "8j", 0.0699, 0.2158, 0.5], ["B", "4g", 0.3761, 0.8761, 0]], "relaxed_in": "r²SCAN", "starting_structure": "a calculated one from the Alexandria database"}, "values": {"sites": {"Ti": {"Vzz_1e21_V_per_m2": -2.73, "asymmetry": 0.0, "isotope": "49Ti", "quadrupole_coupling_size_MHz": 16.3, "highest_NQR_line_MHz": 3.5}, "W": {"Vzz_1e21_V_per_m2": -22.4, "asymmetry": 0.46}, "Ru1": {"Vzz_1e21_V_per_m2": 4.84, "asymmetry": 0.64, "isotope": "101Ru", "quadrupole_coupling_size_MHz": 53.8, "highest_NQR_line_MHz": 15.1}, "Ru2": {"Vzz_1e21_V_per_m2": -3.03, "asymmetry": 0.84, "isotope": "101Ru", "quadrupole_coupling_size_MHz": 33.7, "highest_NQR_line_MHz": 9.15}, "B": {"Vzz_1e21_V_per_m2": -0.27, "asymmetry": 0.41, "Vzz_axis": "along c", "isotope": "11B", "quadrupole_coupling_size_MHz": 0.264, "highest_NQR_line_MHz": 0.136}}}, "ground_state": {"method": "r²SCAN", "program": "dft", "energy_above_hull_meV_per_atom": 8, "magnetic_order": "none"}, "notes_on_the_results": {"notes": ["By Löwdin's projections, B's p orbital along the axis of Vzz holds 0.86 electrons, and the two across it 0.89 each on average. These counts move charge from anions to cations, so they compare only between sites with like neighbours, and to about 0.03 electron. In our tests an imbalance of under 0.2 electron followed the gradient poorly.", "At Ti, W, Ru1 and Ru2, a coarser mesh of k-points may change the gradient by up to a quarter, or by 0.04 × 10²¹ V/m² where it is small.", "Where the asymmetry is near 1, Vzz's sign and axis say little."]}, "run_times": {"this_property": ["r²SCAN single point with electric field gradients, 2 runs (20 atoms): 13 s (750 k-points) and 20 s (352 k-points) on 16 vCPUs.", "r²SCAN single point (20 atoms, 352 k-points): 11 s on 16 vCPUs (AMD EPYC).", "Together these used 12 vCPU-minutes."]}}